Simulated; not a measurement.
{"formula": "LaCuW2O8", "space_group": "P-1", "property": "spin–orbit splittings at the band edges", "method": {"name": "r²SCAN with spin–orbit coupling", "program": "dft", "known_error": "In our tests on 11 semiconductors with no atom heavier than tellurium, r²SCAN's split-off energies were typically 5% under the measured ones (in Carrier and Wei, arXiv:cond-mat/0403409), while its gaps are usually too narrow, and its spin splittings have had only one test against measurement (Sakano et al., arXiv:1205.3005)."}, "notes": ["The bands, and so the gap, were made self-consistent with spin–orbit coupling, with no atom moved.", "The crystal has an inversion, which with time reversal keeps every level twofold, so no band's spins are split.", "Coordinates of k are in the reciprocal axes of the conventional cell.", "The remaining notes are on the crystal's structure and ground state.", "r²SCAN binds monovalent Cu in oxides too weakly against divalent Cu and the metal, by about 0.1 eV for each Cu atom in our test against measurement. So it makes Cu₂O unstable against CuO and Cu, though the real one is stable.", "r²SCAN puts Cu's and Ag's filled d levels too high, so such a compound's gap is typically 0.8 to 1.5 eV too narrow, and can close."], "values": {"r²SCAN_gap_without_the_coupling_eV": 1.5, "r²SCAN_gap_with_the_coupling_eV": 1.45, "valence_top_at": "zone-boundary point k = (0, 0.5, 0)", "conduction_bottom_at": "near k = (0.29, −0.21, 0.25)", "valence_spin_splitting_meV": 0, "valence_spin_splitting_coefficient_α_eV_Å": 0, "conduction_spin_splitting_meV": 0, "conduction_spin_splitting_coefficient_α_eV_Å": 0}, "structure": {"cell": {"a": 7.235, "b": 7.453, "c": 7.653, "alpha": 115.33, "beta": 115.44, "gamma": 90.98}, "sites": [["La", "2i", 0.1797, 0.2823, 0.4537], ["Cu", "2i", 0.2252, 0.6914, -0.0341], ["W", "2i", 0.2703, 0.2999, 0.0312], ["W", "2i", 0.3565, 0.9002, 0.7074], ["O", "2i", 0.052, 0.3092, 0.0883], ["O", "2i", 0.1495, 0.9962, 0.8041], ["O", "2i", 0.1802, 0.6476, 0.5567], ["O", "2i", 0.1987, 0.371, 0.8189], ["O", "2i", 0.2942, 0.9856, 0.5136], ["O", "2i", 0.3883, 0.1683, 0.2531], ["O", "2i", 0.4611, 0.5292, 0.2636], ["O", "2i", 0.4814, 0.8261, 0.0116]], "relaxed_in": "r²SCAN", "starting_structure": "a measured one from the Crystallography Open Database"}, "ground_state": {"method": "r²SCAN", "program": "dft", "energy_above_hull_meV_per_atom": 13, "magnetic_order": "none"}, "notes_on_the_results": {"notes": ["Without the coupling, neither edge is a threefold level that lies clear of the other bands, so no split-off energy is given."]}, "run_times": {"this_property": ["r²SCAN+SOC single point with band energies (24 atoms, 36 k-points, with a search for the band edges over many further k-points): 44 s on 16 vCPUs (AMD EPYC)."]}}